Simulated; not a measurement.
{"material": "Cu(111) on YOF(0001) (rhombohedral oxyfluoride structure)", "family": "metal films on oxides and halides", "design": {"metal": "Cu(111)", "substrate": "YOF(0001)"}, "interface": "Cu(111) on YOF(0001) (rhombohedral oxyfluoride structure)", "metal_structure": "fcc", "model": "A clean film on a clean face, at 0 K. It is strained to a common cell with at least six of its atoms to a layer, and never to a smaller one or a multiple of that, even where the two lattices match, so it usually meets the face at many different sites. The work of adhesion is the work to part them, or twice the metal's surface energy if that is less. The contact angle follows from it by the Young–Dupré equation.", "method": "r²SCAN+rVV10 with PAW at 450 eV, in the DFT code. The learned potential PET-MAD searched for the face's reconstruction and the film's placing, and DFT relaxed the lowest that it found, with the ceramic's lower half held and the film's outer layers rigid. There is no dipole correction. Each material's crystal and surface energy, and an insulator's band edges, were calculated once beforehand, and aren't among this design's timed runs.", "check_against_measurements": {"summary": "The work of adhesion was compared with published wetting, mostly read at second hand (Harding 1970, Ogino 1973, Li 1992, Gladkikh 2015, and others). Nearly all is of liquid drops, whose works were divided by 0.78, the median ratio of the liquids' measured tensions to the calculated surface energies. On 46 pairs, changes were 0.73 J/m² off, against 0.84 for predicting none, but changes of substrate alone were no better than predicting none, and Fe, Co and Ni on silica came out about 1 J/m² too low. So the least change is supported only for a change of metal. A single contact angle, fitted to all pairs, does better, at 0.60. Pairs that reacted in the laboratory were left out, though some are allowed here, such as Ti on MgO. The angle was not scored, and the height and the barrier are unchecked. Three pairs that were found later, on Y₂O₃ and BaTiO₃, were missed by 0.4 to 0.6 J/m², and leave those figures nearly as they are. Only 16 of the listed crystals were compared, so the rest are unchecked, as are films of Sb, Bi and compounds.", "properties": {"work of adhesion": {"bar": "missed, with an error in a change of 0.73 J/m² where at most 0.45 was allowed, and 73% of signs right where 80% were needed", "least_change_taken_as_resolved": "0.8 J/m²"}}, "failed": {"a work of adhesion's change between two substrates": "an error in a change of 0.68 J/m², against a bar of 0.45 and 0.60 for predicting no change"}}, "work_of_adhesion_J_per_m2": 0.48, "work_to_part_J_per_m2": 0.48, "work_to_part_before_sides_relax_J_per_m2": 0.5, "work_to_part_by_PET_MAD_J_per_m2": 0.28, "given_back_as_sides_relax_J_per_m2": {"film": 0.01, "ceramic": 0.01}, "contact_angle_degrees": 138, "metal_surface_energy_J_per_m2": 1.85, "ceramic_surface_energy_mean_of_both_faces_J_per_m2": 0.68, "first_layer_above_highest_ceramic_atom_angstrom": 2.43, "first_layer_to_nearest_ceramic_atom": {"Cu–F": {"least_angstrom": 2.41, "mean_angstrom": 2.83, "film_atoms": 9, "film_atoms_near_the_least": 3, "near_means_within_angstrom": 0.35}, "Cu–Y": {"least_angstrom": 3.58, "mean_angstrom": 3.76, "film_atoms": 9, "film_atoms_near_the_least": 9, "near_means_within_angstrom": 0.35}, "Cu–O": {"least_angstrom": 4.12, "mean_angstrom": 4.29, "film_atoms": 9, "film_atoms_near_the_least": 8, "near_means_within_angstrom": 0.35}}, "in_the_top_angstrom_of_a_cell_of_the_bare_face": "1 F", "area_angstrom2": 49.7, "film_principal_strains": [0.0024, 0.0024], "angle_as_laid_between_film_shortest_in_plane_bond_and_face_shortest_repeat_degrees": 0.0, "k_mesh": [4, 4, 1], "electron_barrier_with_HSE06_edges_eV": 3.31, "ceramic_HSE06_gap_on_its_mesh_eV": 6.66, "barrier_range_over_the_middle_atoms_eV": 0.1, "barrier_definition": "The bulk's HSE06 conduction edge, lined up on the electrostatic potential at the slab's middle atoms, less the slab's r²SCAN+rVV10 Fermi level. The range is the span of those atoms' line-ups. That span is between single sites of a thin, relaxed slab, and isn't the mean's error. In 173 test designs the innermost atoms alone moved the mean by at most about 0.25 eV.", "bulk_HSE06_and_r2SCAN_edges_seconds_on_16_CPUs": 13, "crystals": ["YOF is indexed in R-3m, with a = 3.786 Å, c = 18.834 Å, as DFT relaxed it. It started from the Crystallography Open Database's entry 2106385, which PET-MAD relaxed first."], "structure_relaxed_by_PET_MAD": {"cell_angstrom": [[3.786, 6.558, 0.0], [-7.572, 0.0, 0.0], [0.0, 0.0, 30.747]], "elements": ["F", "F", "F", "F", "Y", "Y", "Y", "Y", "O", "O", "O", "O", "O", "O", "O", "O", "Y", "Y", "Y", "Y", "F", "F", "F", "F", "F", "F", "F", "F", "Y", "Y", "Y", "Y", "O", "O", "O", "O", "O", "O", "O", "O", "Y", "Y", "Y", "Y", "F", "F", "F", "F", "Cu", "Cu", "Cu", "Cu", "Cu", "Cu", "Cu", "Cu", "Cu", "Cu", "Cu", "Cu", "Cu", "Cu", "Cu", "Cu", "Cu", "Cu", "Cu", "Cu", "Cu", "Cu", "Cu", "Cu", "Cu", "Cu", "Cu", "Cu", "Cu", "Cu", "Cu", "Cu", "Cu", "Cu", "Cu", "Cu"], "positions_angstrom": [[-0.001, 6.556, 5.5], [-1.894, 3.278, 5.5], [-3.787, 6.556, 5.5], [-5.68, 3.278, 5.5], [-1.894, 1.092, 6.562], [-0.0, 4.37, 6.562], [-5.68, 1.092, 6.562], [-3.786, 4.37, 6.562], [-0.001, 2.185, 7.126], [1.892, 5.464, 7.126], [-3.787, 2.185, 7.126], [-1.894, 5.464, 7.126], [-1.893, 1.092, 8.813], [-0.0, 4.371, 8.813], [-5.679, 1.092, 8.813], [-3.786, 4.371, 8.813], [-0.0, 2.185, 9.375], [1.893, 5.464, 9.375], [-3.786, 2.185, 9.375], [-1.893, 5.464, 9.375], [-3.786, 0.0, 10.426], [-1.893, 3.279, 10.426], [0.0, 0.0, 10.426], [1.893, 3.279, 10.426], [-0.001, 2.186, 11.839], [1.891, 5.462, 11.84], [-3.79, 2.186, 11.84], [-1.895, 5.464, 11.834], [-0.003, 6.556, 12.858], [-1.897, 3.275, 12.86], [3.781, 6.556, 12.859], [1.889, 3.277, 12.86], [-1.896, 1.091, 13.442], [-0.011, 4.372, 13.443], [-5.683, 1.083, 13.442], [-3.783, 4.372, 13.444], [0.012, 6.562, 15.152], [-1.897, 3.259, 15.161], [3.767, 6.562, 15.156], [1.89, 3.277, 15.129], [-1.9, 1.086, 15.697], [-0.004, 4.37, 15.687], [-5.683, 1.089, 15.684], [-3.792, 4.368, 15.688], [0.046, 2.205, 16.8], [1.885, 5.411, 16.799], [-3.84, 2.201, 16.8], [-1.893, 5.472, 16.749], [-1.97, 6.806, 19.129], [3.079, 6.821, 19.158], [0.559, 11.194, 19.158], [0.554, 6.82, 19.162], [5.604, 11.209, 19.018], [-0.692, 9.0, 19.006], [3.069, 11.196, 19.144], [4.329, 9.0, 18.99], [1.818, 9.007, 19.162], [-1.973, 8.288, 21.086], [3.09, 8.283, 21.153], [-3.232, 6.091, 21.171], [0.54, 8.282, 21.156], [1.815, 6.076, 21.158], [-0.725, 10.451, 21.106], [-0.712, 6.089, 21.169], [4.351, 10.451, 21.096], [1.816, 10.461, 21.174], [5.599, 9.73, 23.191], [3.075, 9.73, 23.191], [4.337, 7.544, 23.191], [0.551, 9.73, 23.191], [1.813, 7.544, 23.191], [3.075, 5.358, 23.191], [-0.711, 7.544, 23.191], [0.551, 5.358, 23.191], [-1.973, 5.358, 23.191], [-1.973, 6.815, 25.247], [3.075, 6.815, 25.247], [0.551, 11.187, 25.247], [0.551, 6.815, 25.247], [5.599, 11.187, 25.247], [-0.711, 9.001, 25.247], [3.075, 11.187, 25.247], [4.337, 9.001, 25.247], [1.813, 9.001, 25.247]]}, "structure_relaxed_by_DFT": {"cell_angstrom": [[3.786, 6.558, 0.0], [-7.572, 0.0, 0.0], [0.0, 0.0, 30.747]], "elements": ["F", "F", "F", "F", "Y", "Y", "Y", "Y", "O", "O", "O", "O", "O", "O", "O", "O", "Y", "Y", "Y", "Y", "F", "F", "F", "F", "F", "F", "F", "F", "Y", "Y", "Y", "Y", "O", "O", "O", "O", "O", "O", "O", "O", "Y", "Y", "Y", "Y", "F", "F", "F", "F", "Cu", "Cu", "Cu", "Cu", "Cu", "Cu", "Cu", "Cu", "Cu", "Cu", "Cu", "Cu", "Cu", "Cu", "Cu", "Cu", "Cu", "Cu", "Cu", "Cu", "Cu", "Cu", "Cu", "Cu", "Cu", "Cu", "Cu", "Cu", "Cu", "Cu", "Cu", "Cu", "Cu", "Cu", "Cu", "Cu"], "positions_angstrom": [[-0.001, 6.556, 5.5], [-1.894, 3.278, 5.5], [-3.787, 6.556, 5.5], [-5.68, 3.278, 5.5], [-1.894, 1.092, 6.562], [-0.0, 4.37, 6.562], [-5.68, 1.092, 6.562], [-3.786, 4.37, 6.562], [-0.001, 2.185, 7.126], [1.892, 5.464, 7.126], [-3.787, 2.185, 7.126], [-1.894, 5.464, 7.126], [-1.893, 1.092, 8.813], [-0.0, 4.371, 8.813], [-5.679, 1.092, 8.813], [-3.786, 4.371, 8.813], [-0.0, 2.185, 9.375], [1.893, 5.464, 9.375], [-3.786, 2.185, 9.375], [-1.893, 5.464, 9.375], [-3.786, 0.0, 10.426], [-1.893, 3.279, 10.426], [0.0, 0.0, 10.426], [1.893, 3.279, 10.426], [0.001, 2.187, 11.791], [1.893, 5.462, 11.791], [-3.788, 2.187, 11.791], [-1.894, 5.464, 11.787], [0.001, 6.558, 12.83], [-1.893, 3.277, 12.832], [3.785, 6.558, 12.831], [1.893, 3.278, 12.831], [-1.893, 1.093, 13.392], [-0.005, 4.374, 13.395], [-5.679, 1.088, 13.394], [-3.782, 4.374, 13.397], [0.01, 6.564, 15.086], [-1.893, 3.265, 15.091], [3.775, 6.565, 15.089], [1.892, 3.278, 15.069], [-1.894, 1.092, 15.65], [0.001, 4.373, 15.643], [-5.678, 1.093, 15.642], [-3.788, 4.372, 15.644], [0.032, 2.202, 16.698], [1.89, 5.431, 16.681], [-3.819, 2.199, 16.688], [-1.891, 5.469, 16.644], [-1.983, 6.804, 19.149], [3.067, 6.808, 19.157], [0.544, 11.182, 19.17], [0.539, 6.808, 19.161], [5.59, 11.186, 19.078], [-0.714, 8.994, 19.066], [3.061, 11.183, 19.159], [4.321, 8.992, 19.044], [1.803, 8.998, 19.158], [-1.976, 8.281, 21.126], [3.082, 8.276, 21.155], [-3.237, 6.087, 21.174], [0.542, 8.276, 21.161], [1.811, 6.078, 21.163], [-0.722, 10.451, 21.14], [-0.714, 6.086, 21.173], [4.342, 10.45, 21.131], [1.811, 10.456, 21.176], [5.607, 9.734, 23.196], [3.083, 9.734, 23.196], [4.345, 7.549, 23.196], [0.559, 9.734, 23.196], [1.821, 7.549, 23.196], [3.083, 5.363, 23.196], [-0.703, 7.549, 23.196], [0.559, 5.363, 23.196], [-1.965, 5.363, 23.196], [-1.965, 6.82, 25.252], [3.083, 6.82, 25.252], [0.559, 11.192, 25.252], [0.559, 6.82, 25.252], [5.607, 11.192, 25.252], [-0.703, 9.006, 25.252], [3.083, 11.192, 25.252], [4.345, 9.006, 25.252], [1.821, 9.006, 25.252]]}, "run_times": ["search of a film's placings with PET-MAD (84 atoms): 45 s on 16 vCPUs (AMD EPYC).", "r²SCAN+rVV10 relaxation of a slab, 5 runs (36 to 84 atoms): 27 to 291 s each on 16 vCPUs (AMD EPYC, Intel Xeon).", "r²SCAN+rVV10 levels of a slab (84 atoms): 99 s on 16 vCPUs (AMD EPYC)."]}